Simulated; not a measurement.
{"formula": "Sr2ZnRhO6", "space_group": "I4/m", "property": "band gap and magnetic moments under pressure", "method": {"name": "r²SCAN, from cells of slightly less and more volume with the shape and atoms relaxed, at 0 K", "program": "dft", "known_error": "In our tests of r²SCAN on nine mostly stiff crystals without moments, the gap's dE/d ln V was on average 1.0 eV from the measured one and its dE/dP 7 meV per GPa, though a soft crystal's error per GPa can be many times that, and those tests say nothing of a magnet's slopes."}, "notes": ["The remaining notes are on the crystal's structure and ground state.", "r²SCAN can choose the wrong magnetic order, or give one to a crystal that really has none."], "caution": "Some of these results are doubtful; see the notes after them.", "values": {"gap_slope_with_pressure_meV_per_GPa": -5.4, "gap_slope_with_log_volume_eV": 0.8, "least_direct_gap_slope_with_log_volume_eV": -0.73, "log_moment_slope_with_log_volume": 0.13, "hydrostatic_bulk_modulus_GPa": 146}, "structure": {"cell": {"a": 5.521, "c": 8.014}, "sites": [["Sr", "4d", 0, 0.5, 0.25], ["Zn", "2a", 0, 0, 0], ["Rh", "2b", 0, 0, 0.5], ["O", "4e", 0, 0, 0.2591], ["O", "8h", 0.2153, 0.2998, 0]], "relaxed_in": "r²SCAN", "starting_structure": "a calculated one from the Open Quantum Materials Database"}, "ground_state": {"method": "r²SCAN", "program": "dft", "energy_above_hull_meV_per_atom": 0, "band_gap_eV": 0.47, "magnetic_order": "antiferromagnetic"}, "notes_on_the_results": {"notes": ["With 2% less and more volume (steps of 0.02 in ln V), and the shape and atoms relaxed, in the same magnetic order, the pressure changes by +3.06 and −2.79 GPa, which is a bulk modulus of 146 GPa. Each 1% of volume changes a by 0.35% and c by 0.30%.", "The r²SCAN gap changes by −16 meV when squeezed and by +16 meV when stretched, so dE/d ln V is 0.80 eV and dE/dP is −5.4 meV per GPa.", "The least direct gap changes by +15 meV when squeezed and by −14 meV when stretched, so its dE/d ln V is −0.73 eV and its dE/dP is 5.0 meV per GPa.", "The integral of the spin density's size, which is 0.29 μB per atom, changes by −0.25% when squeezed and by +0.25% when stretched, so d ln m/d ln V is 0.13.", "A slope of under 1 eV in the volume is within the method's error, so even its sign is unsure.", "The remaining notes are on the crystal's structure and ground state.", "Without a U, the gap in r²SCAN of a compound with moments on an open d shell can be several times too narrow.", "The ground state leaves out spin–orbit coupling, which is strong on Rh, and can change or remove the moments, and with them the order and any gap."]}, "run_times": {"this_property": ["r²SCAN relaxation in a fixed cell, 5 runs (20 atoms, 150 k-points, spin-polarised): from 13 s (4 steps) to 32 s (1 step) on 16 vCPUs, summing to 1.9 min.", "r²SCAN single point with band energies, 3 runs (20 atoms, 150 k-points, bands at 30 k-points, spin-polarised): 7 to 14 s each on 16 vCPUs (AMD EPYC), summing to 28 s.", "Together these used 39 vCPU-minutes."]}}